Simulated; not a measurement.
{"formula": "Li2CrTiSe4", "space_group": "P2/m", "property": "Bader charges", "method": {"name": "r²SCAN, with Bader's analysis of the density", "program": "our DFT code", "known_error": "In our tests on over 100 crystals, our DFT code's and VASP's mean charges of an element differed by 0.01 e in the median, and by about 0.3 e at most, in perchlorates, where our DFT code's match a calculation with all the electrons."}, "notes": ["A Bader charge is not an oxidation state: in a salt it's usually smaller, and in an alloy it also counts how the atoms share the space.", "Our own script averages the atoms' charges, and gives any maximum of the density on a bond between two like atoms of a non-metal or metalloid to those atoms.", "Electrons between the atoms, as in an electride, count as an atom's unless the density has a maximum there.", "The remaining notes are on the crystal's structure and ground state.", "Without a U, r²SCAN can turn an insulating sulfide or selenide with moments into a metal, as r²SCAN did GaV₄S₈ in our tests, though most such metals had no gap in HSE06 either.", "r²SCAN can give a metal moments that are too large, or that the real one lacks, and can choose the wrong order."], "caution": "The crystal's structure or ground state is in some doubt; see the notes after the results.", "structure": {"cell": {"a": 6.481, "b": 3.706, "c": 6.665, "beta": 108.8}, "sites": [["Li", "1a", 0, 0, 0], ["Li", "1e", 0.5, 0.5, 0], ["Cr", "1f", 0, 0.5, 0.5], ["Ti", "1g", 0.5, 0, 0.5], ["Se", "2m", 0.2385, 0, 0.7283], ["Se", "2n", 0.2509, 0.5, 0.2684]], "relaxed_in": "r²SCAN", "starting_structure": "a calculated one from the Alexandria database"}, "values": {"mean_charges_e": {"Li": 0.9, "Cr": 1.27, "Ti": 1.64, "Se": -1.18}, "mean_basin_volumes_Å3": {"Li": 3.8, "Cr": 10.9, "Ti": 10.4, "Se": 30.6}}, "ground_state": {"method": "r²SCAN", "program": "our DFT code", "energy_above_hull_meV_per_atom": 33, "magnetic_order": "ferromagnetic", "kind_of_order_is_decided_in_this_method": false}, "notes_on_the_results": {"notes": ["The remaining notes are on the crystal's structure and ground state.", "The magnetic order is undecided, since the lowest states are too close to rank with confidence.", "The gap depends on the order: in r²SCAN and on the same k-points, another state, with opposed spins and no net moment, has a gap of 0.27 eV."]}, "run_times": {"this_property": ["Our DFT code, r²SCAN single point with Bader charges (8 atoms, 768 k-points, spin-polarised): 35 s on 16 vCPUs (Intel Xeon)."]}}